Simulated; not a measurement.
{"material": "amorphous Si₇₃H₁₉C₈ at 1.978 g/cm³", "family": "covalent amorphous films", "design": {"base": "Si", "second": "H", "second_percent": 19, "third": "C", "third_percent": 8, "fourth": null, "fourth_percent": 0, "packing": 87}, "nominal_atomic_percent": {"C": 8.0, "H": 19.0, "Si": 73.0}, "method": "One cell of this glass, which learned potentials quenched from the melt and DFT then relaxed. One cell's values scatter about the glass's. Springs hindered gas molecules from forming while it was hot, and where there is Si they also hinder any O from bonding to C or H. The density is an input. So fast a quench leaves far more dangling bonds than a real film has, and the composition may really crystallise or unmix. VASP then calculated the cells in r²SCAN+rVV10 at one k-point, without spin. A cell counts as relaxed if no force is over 0.15 eV/Å. A learned potential proposes how the ions follow a strain or a field, and directions in which it slides are pinned. That can leave one cell's modulus a fifth too high. The moduli are Voigt's averages, an upper bound. Neighbours are counted within 0.4 Å of the sum of their covalent radii but not across four-membered rings, and their means are over the atoms other than hydrogen. The mean bond length averages each kind of bond's median, and leaves out bonds to hydrogen. The formation energy is from the elements' crystals and molecules, whose runs had their own cutoff and k-meshes, with no correction. The electrons' responses are plain r²SCAN's. The spectrum is of independent electrons on a finer mesh, with the empty bands raised by HSE06's shift. The index is at 633 nm, from ε∞ in a finite field, with that spectrum's dispersion. A defect's absorption can pull a cell's index below √ε∞.", "check_against_measurements": {"summary": "Against measurements on deposited films, at their measured densities, this method's mean error, and its root-mean-square error in a change, were: Young's modulus 15% high and 31% (9 cases, and 4 with no value); index 31% high and 76% (10 cases, and 7 with no value); dielectric constant κ 4% low and 23% (13 cases, and 1 with no value). Over amorphous materials of all sorts, they were 1% high and 2% for 50 bond lengths, and 1% high and 13% for 53 coordination numbers. The index did no better than predicting no change. No formation energy or thermal conductivity was compared.", "properties": {"Young's modulus": {"bar": "missed, with an error in a change of 31%, against a bar of 22% and 143% for predicting no change", "least_change_taken_as_resolved": "37%"}, "dielectric constant κ": {"bar": "missed, with an error in a change of 23%, against a bar of 15% and 40% for predicting no change", "least_change_taken_as_resolved": "27%"}, "mean bond length": {"bar": "missed, with an error in a change of 2.7% among films, against a bar of 2% and 22% for predicting no change", "least_change_taken_as_resolved": "4%"}, "mean coordination number": {"bar": "missed, with an error in a change of 13% (15% among films), against a bar of 10% and 69% for predicting no change", "least_change_taken_as_resolved": "17%"}}, "failed": {"refractive index": "an error in a change of 76%, against a bar of 3.5% and 18% for predicting no change"}}, "caution": "Some of these results are doubtful; see the notes after them.", "atoms_in_the_cell": {"C": 9, "H": 22, "Si": 84}, "density_g_per_cm3": 1.978, "youngs_modulus_gpa": 77.492, "mean_coordination": 3.935, "mean_bond_length_angstrom": 2.309, "formation_energy_ev_per_atom": 0.215, "pressure_gpa": -0.792, "bulk_modulus_gpa": 49.564, "shear_modulus_gpa": 31.262, "failures": [], "structure_from_the_learned_potential": {"cubic_cell_side_angstrom": 12.785, "positions_angstrom": {"C": [[10.985, 6.043, 10.817], [8.084, 11.941, 7.423], [7.899, 9.555, 6.654], [8.399, 10.515, 7.668], [8.221, 7.391, 9.502], [11.402, 5.703, 9.357], [9.566, 8.138, 9.364], [6.364, 9.517, 6.592], [8.822, 11.229, 10.555]], "H": [[9.993, 5.598, 10.977], [7.622, 7.453, 8.591], [8.275, 8.547, 6.832], [10.838, 4.816, 9.033], [8.557, 12.097, 9.935], [6.028, 8.879, 5.773], [8.72, 12.638, 7.973], [8.799, 7.022, 5.056], [5.279, 6.822, 6.55], [5.52, 6.381, 9.338], [1.937, 11.523, 8.106], [7.049, 12.18, 7.714], [8.265, 9.848, 5.657], [8.384, 2.752, 10.036], [8.152, 12.196, 6.359], [5.93, 9.142, 7.52], [7.61, 7.79, 10.32], [5.913, 3.482, 8.599], [5.396, 0.206, 8.335], [5.955, 10.515, 6.421], [6.462, 2.781, 5.554], [8.355, 6.324, 9.707]], "Si": [[4.185, 0.919, 7.828], [7.568, 3.67, 2.307], [4.087, 6.203, 5.901], [0.419, 5.126, 9.051], [7.482, 9.356, 0.518], [1.031, 10.329, 2.914], [9.866, 3.671, 2.93], [3.153, 12.114, 10.986], [10.293, 6.533, 5.795], [4.138, 8.627, 11.468], [1.92, 6.826, 1.886], [4.099, 0.554, 5.525], [8.081, 7.439, 3.484], [4.216, 11.351, 4.262], [7.341, 0.647, 12.605], [8.206, 2.596, 11.511], [6.631, 5.745, 2.766], [0.959, 4.081, 7.014], [4.241, 5.087, 11.923], [2.378, 12.721, 8.889], [2.113, 0.914, 4.334], [2.557, 4.895, 0.746], [0.491, 1.241, 9.427], [5.488, 2.528, 2.544], [10.768, 10.505, 0.633], [9.67, 8.512, 0.228], [7.87, 9.685, 2.821], [3.978, 7.823, 2.432], [0.315, 0.428, 5.7], [7.305, 11.202, 11.746], [10.711, 1.748, 1.911], [10.817, 7.184, 8.185], [0.223, 2.294, 1.575], [9.658, 1.194, 12.661], [0.605, 3.899, 12.666], [11.555, 7.734, 4.13], [1.617, 0.66, 0.671], [2.478, 12.162, 2.504], [10.147, 5.252, 1.21], [5.277, 0.935, 0.852], [2.259, 6.665, 9.026], [4.639, 11.488, 1.267], [8.107, 4.489, 0.141], [11.79, 10.112, 4.221], [4.332, 6.682, 10.199], [1.157, 3.306, 10.465], [6.144, 5.774, 0.398], [3.532, 3.931, 2.626], [0.874, 6.676, 4.047], [4.938, 10.806, 11.621], [12.64, 9.171, 10.378], [9.349, 10.024, 9.123], [10.731, 0.769, 5.41], [0.25, 9.88, 0.715], [0.531, 7.576, 0.208], [11.634, 11.502, 6.157], [3.505, 1.334, 12.165], [5.947, 1.693, 4.668], [10.054, 7.303, 2.251], [1.505, 2.997, 3.474], [10.646, 7.907, 10.931], [3.156, 4.753, 7.487], [4.459, 3.133, 8.578], [11.897, 5.685, 12.46], [12.619, 2.033, 7.322], [2.968, 9.353, 3.943], [10.735, 4.237, 5.11], [12.586, 8.719, 8.09], [6.192, 11.268, 3.061], [9.699, 0.246, 3.396], [2.074, 8.64, 7.708], [1.091, 11.586, 12.066], [7.386, 0.441, 3.398], [10.315, 2.588, 6.82], [2.36, 7.768, 5.571], [3.525, 3.184, 10.744], [0.3, 4.529, 4.815], [10.0, 10.812, 2.829], [12.25, 12.03, 10.355], [4.514, 5.818, 3.647], [1.813, 8.077, 11.108], [10.26, 11.946, 11.621], [5.465, 8.023, 0.533], [11.519, 10.762, 8.395]]}}, "structure_relaxed_by_dft": {"cubic_cell_side_angstrom": 12.785, "positions_angstrom": {"C": [[10.971, 6.052, 10.818], [7.521, 11.721, 7.83], [7.901, 9.595, 6.661], [8.16, 10.544, 7.811], [8.183, 7.452, 9.445], [11.391, 5.714, 9.354], [9.547, 8.178, 9.332], [6.411, 9.346, 6.449], [8.871, 11.247, 10.612]], "H": [[9.984, 5.588, 10.99], [7.595, 7.548, 8.526], [8.415, 8.639, 6.815], [10.806, 4.84, 9.016], [8.687, 12.136, 9.981], [6.234, 8.697, 5.586], [7.651, 12.484, 8.589], [8.912, 6.704, 5.61], [5.287, 6.858, 6.549], [5.441, 6.361, 9.271], [1.888, 11.571, 8.188], [6.822, 11.998, 7.046], [8.34, 10.019, 5.743], [8.517, 2.824, 10.03], [7.837, 12.128, 5.27], [5.958, 8.883, 7.332], [7.575, 7.861, 10.263], [5.936, 3.496, 8.596], [5.368, 0.284, 8.427], [5.88, 10.291, 6.285], [6.378, 2.86, 5.536], [8.295, 6.377, 9.641]], "Si": [[4.172, 0.953, 7.836], [7.595, 3.746, 2.292], [4.097, 6.257, 5.888], [0.399, 5.139, 9.058], [7.474, 9.402, 0.493], [1.039, 10.324, 2.913], [9.883, 3.701, 2.953], [3.163, 12.157, 11.014], [10.377, 6.428, 5.873], [4.149, 8.656, 11.41], [1.923, 6.849, 1.857], [4.168, 0.544, 5.54], [7.999, 7.476, 3.449], [4.272, 11.283, 4.345], [7.323, 0.71, 12.55], [8.304, 2.626, 11.495], [6.618, 5.798, 2.725], [1.003, 4.092, 7.037], [4.239, 5.101, 11.912], [2.376, 12.771, 8.933], [2.199, 0.862, 4.331], [2.574, 4.914, 0.745], [0.519, 1.32, 9.477], [5.506, 2.619, 2.523], [10.781, 10.519, 0.695], [9.66, 8.544, 0.226], [7.864, 9.681, 2.799], [3.976, 7.85, 2.406], [0.437, 0.326, 5.758], [7.32, 11.243, 11.752], [10.73, 1.765, 1.968], [10.834, 7.2, 8.178], [0.233, 2.288, 1.606], [9.625, 1.216, 12.765], [0.605, 3.921, 12.707], [11.526, 7.672, 4.123], [1.607, 0.68, 0.642], [2.476, 12.162, 2.442], [10.135, 5.267, 1.203], [5.295, 1.017, 0.856], [2.168, 6.717, 9.013], [4.681, 11.596, 1.316], [8.112, 4.519, 0.122], [11.82, 10.041, 4.262], [4.297, 6.677, 10.184], [1.166, 3.365, 10.493], [6.146, 5.813, 0.347], [3.565, 3.957, 2.62], [0.87, 6.651, 4.027], [4.936, 10.838, 11.647], [12.567, 9.12, 10.316], [9.381, 10.081, 9.159], [10.853, 0.608, 5.472], [0.251, 9.877, 0.73], [0.522, 7.596, 0.177], [11.852, 11.356, 6.282], [3.511, 1.38, 12.167], [5.959, 1.753, 4.621], [9.975, 7.307, 2.255], [1.578, 2.954, 3.465], [10.597, 7.915, 10.918], [3.191, 4.819, 7.504], [4.478, 3.172, 8.565], [11.892, 5.708, 12.465], [12.752, 2.011, 7.327], [2.954, 9.344, 3.936], [10.841, 4.154, 5.112], [12.628, 8.683, 8.02], [6.207, 11.27, 3.079], [9.806, 0.224, 3.445], [2.112, 8.688, 7.679], [1.089, 11.582, 12.054], [7.545, 0.167, 4.055], [10.45, 2.476, 6.814], [2.339, 7.774, 5.552], [3.52, 3.214, 10.72], [0.376, 4.483, 4.804], [10.017, 10.776, 2.898], [12.248, 12.209, 10.446], [4.524, 5.851, 3.645], [1.803, 8.156, 11.052], [10.27, 11.985, 11.719], [5.458, 8.051, 0.487], [11.579, 10.78, 8.628]]}}, "notes_on_the_results": {"known_limit": "A later test found that the cells of amorphous Si₇₃H₁₉C₈ at 1.978 g/cm³ (a packing of 87) have partly unmixed. On average, Si is 97% of the atoms in a cell's richer half and 52% in the other, where a random mix would give about 80% and 66%. The means over the cells may therefore depend on their size, and needn't be a uniform film's. "}, "run_times": ["melt and quenches on learned NEPs in LAMMPS, and an anneal on PET-MAD-S 1.6, 6 runs (115 to 117 atoms): 3,942 to 7,462 s each on 4 vCPUs (AMD EPYC, Intel Xeon).", "r²SCAN+rVV10 relaxation in VASP, 6 runs (115 to 117 atoms): 365 to 1,398 s each on 16 vCPUs (AMD EPYC, Intel Xeon).", "r²SCAN response to a field in VASP, 2 runs (115 atoms): 1,793 to 3,719 s each on 16 vCPUs (AMD EPYC, Intel Xeon).", "r²SCAN+rVV10 force constants in VASP, 2 runs (115 atoms): 960 to 1,205 s each on 16 vCPUs (AMD EPYC).", "r²SCAN+rVV10 elastic constants in VASP, 6 runs (115 to 117 atoms): 846 to 1,887 s each on 16 vCPUs (AMD EPYC, Intel Xeon).", "HSE06 levels in VASP, 4 runs (115 to 117 atoms): 87 to 241 s each on 16 vCPUs (AMD EPYC, Intel Xeon).", "r²SCAN optical spectrum in VASP, 4 runs (115 to 117 atoms): 437 to 922 s each on 16 vCPUs (AMD EPYC, Intel Xeon).", "r²SCAN response to a field in VASP, with no result, 2 runs: 122 to 141 s each on 16 vCPUs (AMD EPYC)."]}